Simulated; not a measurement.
{"formula": "PuTiBr6", "space_group": "C2/m", "property": "orbital make-up of the electronic states", "method": {"name": "r²SCAN+U+rVV10 (U = 1.4 eV on Ti), with Löwdin's projections of the states", "program": "our DFT code", "known_error": "In our tests on eleven compounds of Cr to Ni, VASP's U, which acts on other orbitals than our DFT code's, gave the d states 1 to 9 points more of the valence edge, in one made the lowest empty state another band's, and moved the d states' centre up by up to 0.4 eV and the anion's p down by up to 0.6 in the five where those were compared, while another choice of orbitals often changes a share by 10 to 60% of itself."}, "notes": ["Our DFT code projects the states on free atoms' orbitals, made orthogonal by Löwdin's method, and our own script averages over energy, so counts and shares are approximate.", "A shell's centre is the mean energy of the middle 80% of its filled states, over all its element's atoms, and its marks are the means around their 10% and 90% points. Its count includes its share of the bonds, so a formally empty shell has one too.", "The U lowers the filled states of the shell that it acts on and raises the empty ones, so these figures depend on its size.", "In reality the 5f states of Pu are much changed by spin–orbit coupling and by correlation, which are left out, so their figures are only a rough guide.", "The shares of the highest filled and the lowest empty state are means over any states that are degenerate with them. Those within 0.3 eV can differ, since a flatter band nearby can outweigh that state.", "The rest of the states lies in shells that aren't named, such as most elements' outer s, or in no orbital, as between the atoms. Most metals' empty p shells aren't projected on, so their neighbours' counts and shares take in part of that weight.", "The d shell of Pu is wide enough to take in part of the neighbours' states, so its weight in the filled states can be too high.", "These states are calculated without spin–orbit coupling, which would split Br 4p.", "The remaining notes are on the crystal's structure and ground state.", "A partly filled 5f shell has several states in r²SCAN, and a calculation can end in one that is up to 0.1 eV per atom above the lowest, with another gap and another ranking of the magnetic orders.", "r²SCAN puts the filled 5f levels of plutonium too high and the empty ones too low, so the real gap may be much wider than r²SCAN's, as it was by 1.5 to 2 eV in our tests of three dioxides.", "With spin–orbit coupling a gap in r²SCAN+U+rVV10 is usually too narrow, so it needn't be nearer the real one than the gap without.", "r²SCAN+U+rVV10 can choose the wrong magnetic order, or give one to a crystal that really has none."], "caution": "The crystal's structure or ground state is in some doubt; see the notes after the results.", "structure": {"cell": {"a": 6.776, "b": 11.543, "c": 6.713, "beta": 107.46}, "sites": [["Pu", "2a", 0, 0, 0], ["Ti", "2d", 0, 0.5, 0.5], ["Br", "4i", 0.255, 0, 0.7269], ["Br", "8j", 0.2207, 0.3383, 0.7366]], "relaxed_in": "r²SCAN+U+rVV10 (U = 1.4 eV on Ti)", "starting_structure": "a calculated one from the Alexandria database"}, "values": {"filled_shells": {"Pu 6d": {"electrons_per_atom": 1.9, "centre_eV": null, "lower_mark_eV": null, "upper_mark_eV": -2.4}, "Pu 5f": {"electrons_per_atom": 5.3, "centre_eV": -0.64, "lower_mark_eV": -2.1, "upper_mark_eV": 0.0}, "Ti 3d": {"electrons_per_atom": 2.4, "centre_eV": -2.67, "lower_mark_eV": null, "upper_mark_eV": -0.7}, "Br 4p": {"electrons_per_atom": 5.3, "centre_eV": -2.94, "lower_mark_eV": -4.3, "upper_mark_eV": -1.7}}, "shares_within_0.3_eV_of_the_valence_band_top_percent": {"Pu 5f": 96, "Br 4p": 3, "Ti 3d": 1, "the rest": 1}, "shares_within_0.3_eV_of_the_conduction_band_bottom_percent": {"Pu 5f": 67, "Ti 3d": 23, "Br 4p": 8, "Pu 6d": 1, "the rest": 1}, "shares_of_the_highest_filled_state_percent": {"Pu 5f": 97, "Br 4p": 2}, "shares_of_the_lowest_empty_state_percent": {"Pu 5f": 66, "Ti 3d": 29, "Br 4p": 4, "the rest": 1}, "other_spins_edge_below_the_valence_band_top_eV": 1.43, "other_spins_edge_above_the_conduction_band_bottom_eV": 0.84, "top_and_bottom_have_opposite_spins": false}, "ground_state": {"method": "r²SCAN+U+rVV10", "program": "our DFT code", "energy_above_hull_meV_per_atom": 65, "magnetic_order": "ferromagnetic", "kind_of_order_is_decided_in_this_method": false}, "notes_on_the_results": {"notes": ["Part of Pu 6d lies far down, among the s bands, which pull its lower mark down to −15.2 eV, and can pull its centre too, which comes out at −5.81 eV, so neither is given as a value.", "Part of Ti 3d lies far down, among the s bands, which pull its lower mark down to −6.0 eV, so that isn't given as a value.", "Energies are from the valence-band top, and states are counted down to −12 eV, or −17 for Pu 6d, Ti 3d and Br 4p. A shell may have gaps between its marks, so its centre is a mean and needn't be a level. Weight in a distant band can pull a mark far out, and the centre too.", "The remaining notes are on the crystal's structure and ground state.", "The ground state's moments on plutonium are the spins alone, without the orbital moments that spin–orbit coupling brings. The real moments on plutonium, and their order, may be quite different, or they may vanish.", "The magnetic order is undecided, since the lowest states are too close to rank with confidence.", "The electrons with a U may settle in several states, and this is the lowest that a search found in this cell."]}, "run_times": {"this_property": ["Our DFT code, r²SCAN+U+rVV10 single point with density of states (8 atoms, 5×5×5 k-mesh, 900-point k-mesh for the density of states, spin-polarised): 71 s on 16 vCPUs (Intel Xeon)."]}}